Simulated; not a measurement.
{"film": "Ti5Si3", "face": "Ti₅Si₃(0001)", "precursor": "TiCl4", "co_reactants": ["SiH3N(CH3)2"], "about": "A calculated cycle of thermal atomic layer deposition (ALD), in growth on one face of the film itself, so it says nothing of nucleation on another material. Its values are calculated, and use a measurement only where they say so. The precursor and the process may never have been tried, and volatility wasn't calculated. * marks an adsorbed species, (g) a gas and (s) a solid. Formulas show which atoms are joined, and no multiple bonds.", "caveat": "In rev-vdW-DF2's tests of this slab with Cl, CO and an adatom, a finer k-mesh than the energies' moved an energy of adsorption by up to 0.005 eV (0.2%), and more held layers by 0.08 eV (3.8%), where the percentages are of those energies' mean size. The moments lie in the slab's held underside, and the calculated crystal has none. They vary by a few μB a cell with the method and the k-mesh, at little cost in energy. r²SCAN+rVV10 would make the clean slab a stronger magnet, and 10 meV an atom lower than without spin, but that state isn't used.", "series": ["Thermal ALD on Ti₅Si₃(0001) with SiH3N(CH3)2, in which the metal's precursor changes", "Thermal ALD on Ti₅Si₃(0001) from TiCl4, in which the co-reactant changes", "Thermal ALD from TiCl4 and SiH3N(CH3)2, in which the film or its face changes"], "conditions": "TiCl4 at 10 Pa for 2 s, then SiH3N(CH3)2 at 100 Pa for 10 s, each followed by 5 s in vacuum.", "method": {"slab": "The slab was cut from the crystal at rev-vdW-DF2's lattice (a = 7.444, c = 5.105 Å), and is 7.7 Å thick, with its lowest 53% of atoms held and Si and Ti outermost. In rev-vdW-DF2 it had the lowest surface energy of 13 endings of 3 low-index faces that aren't polar, each in its smallest cell, at chemical potentials midway between those of the film's equilibria with its two neighbouring solids. It's a magnet in rev-vdW-DF2, with up to 0.3 μB on an atom, and the learned potentials that proposed its structures take no spin.", "dft": "Plane-wave PAW DFT in our DFT code. Each adsorbed fragment and each step was calculated alone on a slab about 11 to 14 Å wide. Learned potentials proposed poses and paths, and rev-vdW-DF2 gave the structures and the adsorbates' harmonic vibrations. r²SCAN+rVV10, optB88-vdW and RPBE are single points on those. optB88-vdW is close kin to rev-vdW-DF2, so their agreement shows little. RPBE has no dispersion, and can leave a molecule unbound on those structures, which acts as a false barrier to its landing, so its kinetics means little for bulky precursors. r²SCAN+rVV10 would make this slab a magnet, so for states with a moment it ran without spin, and rev-vdW-DF2's change with spin was added. ", "network": "The steps were listed by rule: the loss of each ligand, the scissions of small fragments, chosen transfers of H and of ligands, and the ways to volatile products. A step outside that list may be faster. A metal complex or silane that any of our cycles doses is taken only in the pose in which it lands, even where a step makes it on the face. Some have a form that is lower by 0.2 to about 2 eV, so such a step can be far too slow. A larger ligand breaks down only by the one or two routes that a rough search with the learned potential PET-MAD found easiest, and takes H in one order. That choice matters: for one Ru precursor, adding other cycles' carbon fragments cut the growth 7 to 600 times, and the precursor's own deposition thousands of times.", "rates": "Harmonic transition-state theory, on the adsorbates' own modes less a saddle's lowest, with those under 50 cm⁻¹ raised to that, and ideal gases with their full entropy. There's no tunnelling, and equivalent paths count once. Diffusion and a molecule's landing in its adsorbed state are assumed to have no barrier. An atom joins or leaves a solid, with no barrier, as a bare adatom. On a flat face a lone one usually lies well above the solid, so the last ligand may leave more easily at a real step or island. A metal atom can also do so with one of the face's O, as at a kink, and in a further run with one halogen. Either can give etching, which may or may not be real. Where DFT's layers of a compound film's own elements, or of Al or Zn, gather into islands, atoms also pass straight between those and the solids, which can speed etching as well as growth, though a step's values are a lone adatom's. Other atoms first have to leave theirs.", "simulation": "Our own mean-field rate equations, with 15 sites a nm² and nothing fitted to measurements, ran from the clean face for up to 100 cycles. Residues can go on building up for thousands, so even a growth that isn't marked as still changing may later fall, or stop. By-products never return, one with a metal, Si or B but no C or H leaves no faster than its vapour pressure in that functional allows (where it isn't also a reactant, and the calculated solids and 100 Pa of O2 can make it up; RPBE's is often many powers of ten above the others', and can give false etching), and the face keeps its structure. In a cycle, residues stay on top and block the face, and a solid that their chemical potentials favour is only noted. The precursor was also run by itself, on the steps that all its cycles on this face share, and once more with its metal's carbides, nitrides, oxides and phosphides free to grow and one atomic layer of the film within reach. Any carbon of its own can also become graphite, with no barrier, in a third such run, and in no other. In those three its own O, and its N except on a nitride, are crowded as its other fragments are. No other solid has a surface of its own, so the model can miss the growth of an oxide that ends a real window. The cycles ended sooner only where they repeated exactly, or were very slow to integrate. Any others are marked as still changing if their deposit varied by over 5% plus 0.005 atoms a nm² in the last 30, unless they swing. A swing's mean can depend on the time steps. The metal and each calculated compound of the film's two elements can grow, with no barrier to nucleation or to mixing, though a bare metal atom reaches a compound only through its pure solid, and one atomic layer of the earlier film can react in each cycle, or in the whole of a reactant's run by itself. Many windows rest on that depth. Si or B that nothing takes up stays adsorbed, so its dose limits itself by assumption. Bare foreign adatoms that are under 1e-20 a site name no solid, unless the face also holds islands of them, or bare carbon chains.", "crowding": "A fragment's binding weakens as in DFT's layers of it, or of one with the same two or more atoms other than H, and steeply beyond the densest, which a small cell can make too sharp for a large ligand. Any other, and NH3, is raised by the layer's spreading pressure times its van der Waals footprint, and if it's volatile by at most its binding. Any attraction in DFT's layers is left out, unless single atoms gather into islands. A gas with a calculated vapour pressure counts as volatile above 1e-4 Pa, a sharp switch that can itself start or stop the growth. Only this cycle's own layers lend their curves, so another cycle on this face may crowd the same fragment differently. A molecule that may lie on top of the layer takes almost no room, so one that evaporates slowly can pile up past a layer. A metal complex's saddle is raised as its reactants are, and any other by the mean of its two sides. There are no hydrogen bonds between unlike species, so NH3 and H2O are hindered too much. In 5678 of our rev-vdW-DF2 calculations of a fragment or a saddle in a layer of another, made after this rule was chosen, the mean rise was 0.52 eV, and 0.80 eV by this rule, whose mean error was 0.50 eV (77% of the rises' mean size). 40% of those layers were of O, CO, Cl or F, and 75% on pure metals. A full layer can jam, since a step's products need their whole size in it, which can give a false lack of growth. Growth can be very sensitive to those sizes: making one residue 7% smaller cut one cycle's a hundredfold, and giving fragments that differ only in H their own sizes, in place of one, moved some onsets by over 200 K, in several functionals alike. The model also assumes that H crowds only H, that bare metal atoms crowd only each other, that a co-reactant's own O, N, halogen, Si, B, Al or Zn species crowd only each other (but for O beside a halide or oxide precursor), and that all the rest crowd each other. In DFT's layers those groups do crowd each other. The assumption stands in for a real layer's defects and for reactions on top of it, so the groups' amounts can add up to more than a real face holds. One further run has a single group. Where a layer was calculated in two cells, and its lone fragment binds more strongly in the wider one than in the narrower, that gain is left out, as is any smaller repulsion."}, "checks_against_measurements": ["This model missed our pass mark against published processes (70% of each outcome right, and temperatures within 50 K, better than guessing their median and 75% in order). So did an earlier version, whose cases guided its changes. It ran at its own doses, on flat faces, and is fitted to no case, but wasn't built blind to any. Growth counted, self-limited or not, at any temperature that the paper tried, unless one foreign solid stayed favoured. The figures are rev-vdW-DF2's. Its new cases are too few for a pass. Of 6 processes that grew the metal, it grew it in 3, but all of those are just old cases with one more dose. In 6 that grew an oxide or a nitride, it grew no metal, but nothing else either. For 7 precursors, its temperatures of decomposition were a mean 219 K from the published ones (42% of the absolute temperature; +162 K with its sign), or 120 K (23%; +40 K) if their carbon can become graphite, against 85 K for guessing their median. Many of the published ones are only upper bounds, and one is disputed. On the old cases, which are no test of the changes, it grew the metal in 19 of the 24 that did (RPBE in 4, and rev-vdW-DF2 in 2 if every adsorbate crowds every other), and wrongly in 3 of the 11 that didn't. It was off by 78 K (16%; +58 K) in 18 lowest reported temperatures of growth, against 47 K for guessing, and by 267 K (50%; +255 K) in 8 of decomposition, or 126 K (24%; +37 K) with graphite, against 86 K. Temperatures outside 50 to 650 °C count as those ends, and without graphite 9 of the 15 precursors didn't decompose below 650 °C. Most of the processes that grew the metal burn the ligands of Ru, Rh or Ir, and none confirms the model's growth from a chloride, or of a silicide or an aluminide.", "The model also missed our pass mark on published processes for Co, Cu, Ni, Pt, W and four nitrides, with no silicide or aluminide among them. They were listed beforehand, but the model was then changed after runs on closely related cycles, and a few weren't calculated. In rev-vdW-DF2 it grew the metal in 13 of 15 that did (7 if every adsorbate crowds every other, and 4 in RPBE), though two of those were only a Cu precursor's own decomposition. The count stayed at 13 until more of nitrogen's steps were added, which made it 14, but that came after these results had been seen, so the gain is no test. It grew the metal in just 2 of 12 more that had been set aside as poorer tests. It grew a conducting nitride in 2 of 10 that did, and only from 450 °C. Of 28 that gave an oxide, another nitride or nothing, it wrongly grew the conductor in 11 (4 with that crowding), and nothing in 14. With O₂ or O₃ as the only co-reactant, all 12 processes of Co, Cu, Ni and W really gave oxides, but it gave the metal in 7. It was off by a mean 122 K (23% of the absolute temperature; +89 K with its sign) in 11 lowest reported temperatures of growth, most of all on the nitrides, against 79 K for guessing their median. In 11 temperatures of decomposition, many only bounds and none on Cu or Ni, it was off by 264 K (51%; +264 K), or 135 K (26%; +84 K) with graphite, against 66 K. Those figures count as 650 °C the 2 that didn't grow below that, and the 7 that didn't decompose (1 with graphite).", "Against the tabulated enthalpies of 26 whole reactions of 12 precursors (halides, carbonyls and RuO₄), for each molecule of precursor, the mean absolute error was 1.57 eV (47% of the mean size) in rev-vdW-DF2, 1.59 (47%) in r²SCAN+rVV10, 1.94 (57%) in optB88-vdW and 1.76 (52%) in RPBE. Every one was too far uphill in every method, so the methods' spread doesn't show this error. VASP repeated three of them in all but RPBE, and was a further 0.05 to 0.36 eV uphill (2% to 13% of the error). In rev-vdW-DF2, 93 differences between them of over 0.3 eV (5.1 on average) were 15% off, and 95% had the right sign. So rev-vdW-DF2 missed our pass mark (0.5 eV and 15%). For 3 that burn two precursors' ligands, the mean absolute error was 5.53 eV (8.9% of the mean size) in rev-vdW-DF2, 4.46 (7.1%) in r²SCAN+rVV10, 5.67 (9.1%) in optB88-vdW and 4.88 (7.8%) in RPBE. So rev-vdW-DF2 missed our pass mark (the same).", "Against 15 barriers of small molecules on Ru, Rh, Ir and NiAl, derived from measurements (three are those of functionals that match molecular beams, one of them RPBE), the mean absolute error was 0.41 eV (46% of the mean size) in rev-vdW-DF2, 0.50 (55%) in r²SCAN+rVV10, 0.35 (39%) in optB88-vdW and 0.16 (18%) in RPBE. On average rev-vdW-DF2 put the 7 from the gas 0.56 eV (77%) too low, the 5 splittings on the surface 0.29 eV (31%) too low and the 3 recombinations 0.28 eV (22%) too high. In rev-vdW-DF2, 29 differences between them of over 0.2 eV (0.87 on average) were 58% off, and 86% had the right sign. So rev-vdW-DF2 missed our pass mark (0.2 eV and 25%, with differences under 50% off and 85% right in sign). RPBE met it. Trends between faces are barely tested. No measured case had a halogen, a precursor or a large ligand, or was on Mo or a silicide.", "Against 9 binding energies of H, O and small molecules on Ru, Rh and Ir, derived from measurements, the mean absolute error was 0.33 eV (29% of the mean size) in rev-vdW-DF2, 0.49 (43%) in r²SCAN+rVV10, 0.33 (29%) in optB88-vdW and 0.29 (25%) in RPBE. In rev-vdW-DF2, all of them were too strong. RPBE's error is mostly that of NH₃ and two alkanes, which it binds too weakly or not at all. In rev-vdW-DF2, 7 differences between them of over 0.2 eV (0.61 on average) were 25% off, and 100% had the right sign. So rev-vdW-DF2 missed our pass mark (0.2 eV and 25%, with differences under 50% off and 85% right in sign). Trends between faces are barely tested. No measured case had a halogen, a precursor or a large ligand, or was on Mo or a compound."], "this_network": {"fragments": 69, "steps": {"with a saddle": 100, "with no saddle on their lowest proposed path": 7, "with an estimated top": 5, "dropped, since a fragment of theirs falls apart by itself": 1}, "layers": 17}, "how_steps_are_given": "Each functional's list is the reaction energy and the barrier (electronic, in eV), and log10 of the rate constant per second at 200, 300 and 400 °C. All are for the bare face, and count from reactants that lie apart, so crowding changes them. A rate is the constant times each reactant's coverage, and a landing's is for one site at its dose's pressure. The bonds and the prefactor are rev-vdW-DF2's, and the prefactor goes with the electronic barrier at 300 °C. The lists of fastest steps rank only scissions, chosen transfers and desorption, and not additions or most other reverse steps, which may be faster.", "cycle": {"simulation": "rev-vdW-DF2's at 400 °C", "outcome": "no growth of Ti5Si3, with solid SiC favoured", "route": "A closed route for one unit of film, which doesn't run at any useful rate. It's pieced together from the commonest steps in any of that simulation's cycles, with a preference for taking up a co-reactant and for ordinary by-products.", "net": {"reaction": "5 TiCl4(g) + 13 SiH3N(CH3)2(g) → Ti5Si3(s) + 13 CH3NCH2(g) + 10 SiCl2(g) + 26 H2(g)", "electronic energy, and free energy at 200, 300 and 400 °C with each gas at 1 bar, in eV": {"rev-vdW-DF2": [34.5, 11.69, 7.67, 3.61], "r²SCAN+rVV10": [40.16, 17.35, 13.33, 9.27], "optB88-vdW": [35.65, 12.84, 8.81, 4.75], "RPBE": [31.91, 9.1, 5.08, 1.02]}, "agreement": "The functionals agree on the sign at 300 °C, where they differ by up to 8.25 eV, or 95% of its mean size.", "by_other_methods": {"about": "Enthalpy at 298 K, partly from measurement. The gases and the solid's free atoms are in each method, in Gaussians, with rev-vdW-DF2's vibrations. The atoms condense by their elements' measured enthalpies of sublimation (CRC Handbook, 2000), and a compound forms from its elements in rev-vdW-DF2. It has no spin–orbit coupling, whose lowering of a heavy atom would put deposition further downhill. No rate or simulation uses it. Against the tabulated enthalpies of 12 reductions of gaseous halides and oxides by H₂, the mean absolute error was 0.46 eV (20% of the mean size) in ωB97M-V, 0.55 (23%) in ωB97M(2) and 0.35 (15%) in CCSD(T). So ωB97M-V missed our pass mark (0.5 eV and 15%). On the 26 reactions by which the slabs' methods were checked, the mean absolute error was 0.72 eV (21% of the mean size) in ωB97M-V, 0.85 (25%) in ωB97M(2) and 0.32 (9.4%) in CCSD(T). On the 3 that burn ligands, the mean absolute error was 1.68 eV (2.7% of the mean size) in ωB97M-V, 1.68 (2.7%) in ωB97M(2) and 0.32 (2.1%) in CCSD(T) (on the 1 that gave a value). No scored case had Rh or Ir.", "enthalpy_at_25_°C_eV": {"CCSD(T)": 31.52, "ωB97M-V": 28.66, "ωB97M(2)": 31.83}}}, "doses": [{"dose": "TiCl4", "sum": "5 TiCl4(g) + 13 Si* → Ti5Si3(s) + 10 SiCl2(g)", "steps": [{"step": "TiCl4(g) → TiCl4*", "times": "5", "rev-vdW-DF2": [-2.75, 0.0, 3.8, 3.7, 3.7], "r²SCAN+rVV10": [-2.92, 0.0, 3.8, 3.7, 3.7], "optB88-vdW": [-2.77, 0.0, 3.8, 3.7, 3.7], "RPBE": [-1.37, 0.0, 3.8, 3.7, 3.7]}, {"step": "TiCl4* → TiCl3* + Cl*, with no saddle by assumption", "times": "5", "note": "Many starts of TiCl4* fell apart as they relaxed on the learned potential PET-MAD, so the simulation lets it split and rejoin with no saddle, beside any path that has one. DFT didn't test that.", "reaction_energy_eV": {"rev-vdW-DF2": -2.29, "r²SCAN+rVV10": -2.37, "optB88-vdW": -2.17, "RPBE": -1.97}}, {"step": "TiCl3* → TiCl2* + Cl*", "times": "5", "rev-vdW-DF2": [-0.57, 0.37, 8.7, 9.4, 9.8], "r²SCAN+rVV10": [-0.56, 0.42, 8.2, 8.9, 9.5], "optB88-vdW": [-0.53, 0.37, 8.7, 9.4, 9.8], "RPBE": [-0.45, 0.43, 8.0, 8.8, 9.4], "bonds_at_the_saddle": "Ti–Cl 2.91 Å", "log10_prefactor": 12.6}, {"step": "TiCl2* → TiCl* + Cl*", "times": "5", "rev-vdW-DF2": [-0.51, 0.35, 9.0, 9.6, 10.1], "r²SCAN+rVV10": [-0.51, 0.39, 8.6, 9.3, 9.8], "optB88-vdW": [-0.47, 0.33, 9.1, 9.7, 10.2], "RPBE": [-0.37, 0.38, 8.7, 9.4, 9.8], "bonds_at_the_saddle": "Ti–Cl 2.83 Å", "log10_prefactor": 12.7}, {"step": "TiCl* → Ti* + Cl*", "times": "5", "rev-vdW-DF2": [-0.4, 0.46, 7.8, 8.6, 9.2], "r²SCAN+rVV10": [-0.39, 0.51, 7.3, 8.2, 8.9], "optB88-vdW": [-0.36, 0.46, 7.8, 8.6, 9.2], "RPBE": [-0.2, 0.54, 7.0, 8.0, 8.7], "bonds_at_the_saddle": "Ti–Cl 2.94 Å", "log10_prefactor": 12.7}, {"step": "Ti* → Ti(s)", "times": "5", "reaction_energy_eV": {"rev-vdW-DF2": 0.0, "r²SCAN+rVV10": -0.03, "optB88-vdW": -0.03, "RPBE": 0.03}}, {"step": "5/4 Ti(s) + Si* → 1/4 Ti5Si4(s)", "times": "4", "reaction_energy_eV": {"rev-vdW-DF2": -1.54, "r²SCAN+rVV10": -1.71, "optB88-vdW": -1.47, "RPBE": -1.63}}, {"step": "Ti5Si4(s) → Ti5Si3(s) + Si*", "reaction_energy_eV": {"rev-vdW-DF2": 0.73, "r²SCAN+rVV10": 0.78, "optB88-vdW": 0.71, "RPBE": 0.79}}, {"step": "Cl* + Si* → SiCl*", "times": "10", "rev-vdW-DF2": [1.47, 1.53, -2.9, -0.1, 1.9], "r²SCAN+rVV10": [1.6, 1.68, -4.5, -1.4, 0.8], "optB88-vdW": [1.46, 1.49, -2.5, 0.3, 2.2], "RPBE": [1.27, 1.33, -0.8, 1.6, 3.4], "bonds_at_the_saddle": "Si–Cl 2.59 Å", "log10_prefactor": 13.3}, {"step": "SiCl* + Cl* → SiCl2*", "times": "10", "rev-vdW-DF2": [0.86, 1.5, -3.2, -0.4, 1.5], "r²SCAN+rVV10": [0.87, 1.5, -3.3, -0.5, 1.5], "optB88-vdW": [0.82, 1.42, -2.3, 0.3, 2.1], "RPBE": [0.66, 1.11, 0.9, 3.0, 4.5], "bonds_at_the_saddle": "Si–Cl 3.13 Å", "log10_prefactor": 12.7}, {"step": "SiCl2* → SiCl2(g)", "times": "10", "rev-vdW-DF2": [3.59, 3.59, -19.8, -13.3, -8.8], "r²SCAN+rVV10": [3.9, 3.9, -23.1, -16.0, -11.1], "optB88-vdW": [3.53, 3.53, -19.1, -12.8, -8.3], "RPBE": [2.58, 2.58, -9.0, -4.4, -1.2], "log10_prefactor": 18.3}]}, {"dose": "SiH3N(CH3)2", "sum": "13 SiH3N(CH3)2(g) → 13 CH3NCH2(g) + 26 H2(g) + 13 Si*", "steps": [{"step": "SiH3N(CH3)2(g) → SiH3N(CH3)2*", "times": "13", "rev-vdW-DF2": [-3.05, 0.0, 5.0, 4.9, 4.9], "r²SCAN+rVV10": [-3.24, 0.0, 5.0, 4.9, 4.9], "optB88-vdW": [-2.97, 0.0, 5.0, 4.9, 4.9], "RPBE": [-1.79, 0.0, 5.0, 4.9, 4.9]}, {"step": "SiH3N(CH3)2* → SiH2N(CH3)2* + H*", "times": "13", "rev-vdW-DF2": [-1.21, 0.34, 10.2, 10.7, 11.1], "r²SCAN+rVV10": [-1.26, 0.37, 9.8, 10.4, 10.8], "optB88-vdW": [-1.16, 0.38, 9.7, 10.4, 10.8], "RPBE": [-1.1, 0.4, 9.5, 10.2, 10.6], "bonds_at_the_saddle": "Si–H 2.00 Å", "log10_prefactor": 13.7}, {"step": "SiH2N(CH3)2* → SiHN(CH3)2* + H*", "times": "13", "rev-vdW-DF2": [-0.75, 0.41, 8.8, 9.5, 10.0], "r²SCAN+rVV10": [-0.76, 0.53, 7.5, 8.4, 9.1], "optB88-vdW": [-0.73, 0.42, 8.7, 9.4, 9.9], "RPBE": [-0.67, 0.56, 7.1, 8.2, 8.9], "bonds_at_the_saddle": "Si–H 2.01 Å", "log10_prefactor": 13.1}, {"step": "SiHN(CH3)2* → SiN(CH3)2* + H*", "times": "13", "rev-vdW-DF2": [-0.63, 0.68, 6.5, 7.8, 8.6], "r²SCAN+rVV10": [-0.64, 0.76, 5.7, 7.1, 8.0], "optB88-vdW": [-0.6, 0.74, 5.9, 7.3, 8.2], "RPBE": [-0.56, 0.77, 5.6, 7.0, 7.9], "bonds_at_the_saddle": "Si–H 1.94 Å", "log10_prefactor": 13.8}, {"step": "SiN(CH3)2* → N(CH3)2* + Si*", "times": "13", "rev-vdW-DF2": [-0.31, 3.7, 5.4, 6.6], "r²SCAN+rVV10": [-0.4, 1.06, 2.5, 4.4, 5.8], "optB88-vdW": [-0.24, 0.99, 3.2, 5.0, 6.3], "RPBE": [0.0, 0.82, 5.0, 6.5, 7.5], "bonds_at_the_saddle": "N–Si 2.52 Å", "log10_prefactor": 13.8}, {"step": "N(CH3)2* → CH3NCH2* + H*", "times": "13", "rev-vdW-DF2": [-1.29, 0.78, 5.8, 7.1, 7.9], "r²SCAN+rVV10": [-1.33, 0.81, 5.5, 6.8, 7.7], "optB88-vdW": [-1.24, 0.8, 5.6, 6.8, 7.7], "RPBE": [-1.05, 0.86, 4.9, 6.3, 7.3], "bonds_at_the_saddle": "C–H 1.84 Å", "log10_prefactor": 13.9}, {"step": "CH3NCH2* → CH3NCH2(g)", "times": "13", "rev-vdW-DF2": [2.88, 2.88, -12.1, -6.9, -3.2], "r²SCAN+rVV10": [3.06, 3.06, -14.1, -8.5, -4.6], "optB88-vdW": [2.79, 2.79, -11.2, -6.1, -2.6], "RPBE": [1.59, 1.59, 1.5, 4.4, 6.4], "log10_prefactor": 18.4}, {"step": "2 H* → H2*", "times": "26", "rev-vdW-DF2": [2.3, 2.41, -12.1, -7.6, -4.4], "r²SCAN+rVV10": [2.49, 2.59, -14.1, -9.2, -5.8], "optB88-vdW": [2.28, 2.4, -12.1, -7.5, -4.4], "RPBE": [2.16, 2.29, -10.9, -6.5, -3.5], "bonds_at_the_saddle": "H–H 0.84 Å", "log10_prefactor": 13.6}, {"step": "H2* → H2(g)", "times": "26", "rev-vdW-DF2": [0.38, 0.38, 10.9, 11.4, 11.8], "r²SCAN+rVV10": [0.42, 0.42, 10.5, 11.1, 11.5], "optB88-vdW": [0.36, 0.36, 11.2, 11.7, 12.0], "RPBE": [0.17, 0.17, 13.0, 13.1, 13.1], "log10_prefactor": 14.8}]}]}, "competing_reactions": {"fastest_steps_of_each_reactant_and_ligand": {"TiCl4*": [{"step": "TiCl4* → TiCl3* + Cl*", "rev-vdW-DF2": [-2.29, 0.05, 12.1, 12.1, 12.2], "r²SCAN+rVV10": [-2.37, 0.09, 11.6, 11.8, 11.9], "optB88-vdW": [-2.17, 0.1, 11.5, 11.6, 11.8], "RPBE": [-1.97, 0.12, 11.3, 11.6, 11.7], "bonds_at_the_saddle": "Ti–Cl 2.54 Å", "log10_prefactor": 12.6}, {"step": "TiCl4* + Si* → TiCl3* + SiCl*", "note": "Its top isn't a converged saddle, but is held where a learned potential's was.", "rev-vdW-DF2": [-0.82, 0.6, 6.6, 7.7, 8.5], "r²SCAN+rVV10": [-0.77, 0.75, 5.0, 6.4, 7.3], "optB88-vdW": [-0.72, 0.67, 5.8, 7.1, 8.0], "RPBE": [-0.7, 0.71, 5.5, 6.8, 7.7], "log10_prefactor": 13.0}, {"step": "TiCl4* + SiH3* → TiCl3* + SiH3Cl*", "rev-vdW-DF2": [-0.76, 0.63, 6.0, 7.2, 8.0], "r²SCAN+rVV10": [-0.8, 0.68, 5.5, 6.8, 7.7], "optB88-vdW": [-0.66, 0.65, 5.8, 7.0, 7.9], "RPBE": [-0.63, 0.81, 4.1, 5.6, 6.7], "bonds_at_the_saddle": "Ti–Cl 3.75 Å, Cl–Si 2.47 Å", "log10_prefactor": 12.8}, {"step": "TiCl4* → TiCl4(g)", "rev-vdW-DF2": [2.75, 2.75, -11.5, -6.6, -3.2], "r²SCAN+rVV10": [2.92, 2.92, -13.4, -8.1, -4.5], "optB88-vdW": [2.77, 2.77, -11.8, -6.8, -3.4], "RPBE": [1.37, 1.37, 3.1, 5.5, 7.1], "log10_prefactor": 17.6}], "SiH3N(CH3)2*": [{"step": "SiH3N(CH3)2* → SiH2N(CH3)2* + H*", "values": "as above"}, {"step": "SiH3N(CH3)2* → N(CH3)2* + SiH3*", "rev-vdW-DF2": [-0.5, 0.6, 7.1, 8.2, 8.9], "r²SCAN+rVV10": [-0.51, 0.73, 5.7, 7.0, 8.0], "optB88-vdW": [-0.42, 0.6, 7.2, 8.2, 9.0], "RPBE": [-0.2, 0.66, 6.5, 7.7, 8.5], "bonds_at_the_saddle": "N–Si 3.19 Å", "log10_prefactor": 13.5}, {"step": "SiH3N(CH3)2* → SiH3N(CH3)2(g)", "rev-vdW-DF2": [3.05, 3.05, -12.8, -7.3, -3.4], "r²SCAN+rVV10": [3.24, 3.24, -14.9, -9.0, -4.8], "optB88-vdW": [2.97, 2.97, -12.0, -6.6, -2.8], "RPBE": [1.79, 1.79, 0.5, 3.8, 6.0], "log10_prefactor": 19.5}]}, "the_precursor_alone": {"about": "One dose and purge of the precursor on the clean face at 400 °C, in rev-vdW-DF2's simulation.", "gases_given_off_less_taken_up_per_nm2": {"TiCl3(g)": 21, "TiCl4(g)": -18}, "left_on_each_nm2": {"TiCl3*": 2.9, "SiCl2*": 1.3, "Si*": 0.49, "Cl*": 0.051}, "doubt": "For its gases to leave at 400 °C, the model's crowding has to weaken their binding: TiCl3's by at least 1.8 eV. On a real face they may stay, or react in another way.", "one_of_its_routes": "1/21 Ti5Si3(s) + TiCl4(g) → 26/21 TiCl3(g) + 1/7 SiCl2*", "steps": [{"step": "TiCl4(g) → TiCl4*", "values": "as above"}, {"step": "TiCl4* → TiCl3* + Cl*, with no saddle by assumption", "values": "as above"}, {"step": "TiCl3* → TiCl3(g)", "times": "26/21", "rev-vdW-DF2": [4.34, 4.34, -27.5, -19.6, -14.1], "r²SCAN+rVV10": [4.35, 4.35, -27.6, -19.7, -14.2], "optB88-vdW": [4.25, 4.25, -26.5, -18.8, -13.4], "RPBE": [2.93, 2.93, -12.5, -7.3, -3.6], "log10_prefactor": 18.5}, {"step": "TiCl2* + Cl* → TiCl3*", "times": "5/21", "rev-vdW-DF2": [0.57, 0.94, 3.1, 4.8, 6.0], "r²SCAN+rVV10": [0.56, 0.98, 2.7, 4.5, 5.8], "optB88-vdW": [0.53, 0.9, 3.5, 5.2, 6.4], "RPBE": [0.45, 0.88, 3.7, 5.4, 6.5], "bonds_at_the_saddle": "Ti–Cl 2.91 Å", "log10_prefactor": 13.1}, {"step": "SiCl* + Cl* → SiCl2*", "times": "1/7", "values": "as above"}, {"step": "1/2 TiSi2(s) → 1/2 Ti(s) + Si*", "times": "10/21", "reaction_energy_eV": {"rev-vdW-DF2": 0.57, "r²SCAN+rVV10": 0.64, "optB88-vdW": 0.48, "RPBE": 0.68}}, {"step": "Ti(s) → Ti*", "times": "5/21", "reaction_energy_eV": {"rev-vdW-DF2": 0.0, "r²SCAN+rVV10": 0.03, "optB88-vdW": 0.03, "RPBE": -0.03}}, {"step": "Ti* + Cl* → TiCl*", "times": "5/21", "rev-vdW-DF2": [0.4, 0.86, 4.0, 5.6, 6.7], "r²SCAN+rVV10": [0.39, 0.9, 3.6, 5.3, 6.5], "optB88-vdW": [0.36, 0.82, 4.5, 6.0, 7.1], "RPBE": [0.2, 0.74, 5.3, 6.7, 7.6], "bonds_at_the_saddle": "Ti–Cl 2.94 Å", "log10_prefactor": 13.2}, {"step": "TiCl* + Cl* → TiCl2*", "times": "5/21", "rev-vdW-DF2": [0.51, 0.85, 4.0, 5.6, 6.7], "r²SCAN+rVV10": [0.51, 0.89, 3.6, 5.3, 6.4], "optB88-vdW": [0.47, 0.8, 4.6, 6.1, 7.1], "RPBE": [0.37, 0.74, 5.2, 6.6, 7.5], "bonds_at_the_saddle": "Ti–Cl 2.83 Å", "log10_prefactor": 13.1}, {"step": "Cl* + Si* → SiCl*", "times": "1/7", "values": "as above"}, {"step": "1/7 Ti5Si3(s) + Si* → 5/7 TiSi2(s)", "times": "1/3", "reaction_energy_eV": {"rev-vdW-DF2": -0.04, "r²SCAN+rVV10": -0.05, "optB88-vdW": 0.05, "RPBE": -0.16}}]}, "by_thermodynamics": {"about": "Each reactant's most favourable overall reaction by itself or with the film, whatever its rate, among the calculated solids and this network's gases, by rev-vdW-DF2's free energy at 300 °C.", "TiCl4": {"reaction": "4/5 Ti5Si3(s) + TiCl4(g) → 3/5 Ti5Si4(s) + 2 TiCl2(s)", "electronic energy, and free energy at 200, 300 and 400 °C with each gas at 1 bar, in eV": {"rev-vdW-DF2": [-1.48, -0.27, -0.03, 0.2], "r²SCAN+rVV10": [-1.61, -0.4, -0.16, 0.07], "optB88-vdW": [-1.72, -0.5, -0.27, -0.03], "RPBE": [0.61, 1.83, 2.06, 2.3]}, "agreement": "The functionals disagree on the sign at 300 °C, where they differ by up to 2.33 eV, or 370% of its mean size."}, "SiH3N(CH3)2": {"reaction": "7 Ti5Si3(s) + SiH3N(CH3)2(g) → 11/2 Ti5Si4(s) + 9/2 TiH2(s) + 2 TiC(s) + TiN(s)", "electronic energy, and free energy at 200, 300 and 400 °C with each gas at 1 bar, in eV": {"rev-vdW-DF2": [-9.8, -8.61, -8.28, -7.93], "r²SCAN+rVV10": [-10.08, -8.89, -8.56, -8.21], "optB88-vdW": [-10.1, -8.92, -8.58, -8.24], "RPBE": [-6.18, -4.99, -4.66, -4.31]}, "agreement": "The functionals agree on the sign at 300 °C, where they differ by up to 3.92 eV, or 52% of its mean size."}}, "decomposition_in_the_gas": {"method": "Single points in Gaussian bases in our DFT code, on PBE0-D3(BJ) structures, for the single steps that a search with the learned potential OrbMol-v2 found likeliest. Saddles have transition-state theory's rates, and bonds that break without one a ceiling, from rejoining at every collision. The rates are for 10 Pa of the vapour in 100 Pa of N2, and are forward ones alone, so less is lost where the products rejoin. Surfaces, chains and routes of several steps aren't counted, and can be far faster. Against 5 measured rates of silanes' and aluminium alkyls' eliminations at high pressure, the rates were off by a mean factor of 18.1 in ωB97M-V, 19.8 in PBE0-D3(BJ) and 86.0 in r²SCAN-D4. As free-energy barriers, in ωB97M-V, 8 differences between them of over 0.2 eV (0.68 on average) were 29% off, and 100% had the right sign. So ωB97M-V missed our pass mark (tenfold, with differences under 50% off and 85% right in sign). No transition metal's rate was checked, nor the slowing at low pressure. These rates aren't in the simulation.", "TiCl4": {"fastest_at_400_°C": "TiCl4 → TiCl3 + Cl", "log10 of a ceiling on the calculated channels' forward rate per second at 200, 300 and 400 °C": {"ωB97M-V": [-22.1, -15.8, -11.4], "PBE0-D3(BJ)": [-23.9, -17.2, -12.6], "r²SCAN-D4": [-27.6, -20.2, -15.1], "ωB97M(2)": [-24.8, -17.9, -13.2], "CCSD(T)": [-24.4, -17.6, -13.0]}}, "SiH3N(CH3)2": {"fastest_at_400_°C": "SiH3N(CH3)2 → SiHN(CH3)2 + H2", "log10 of the calculated channels' forward rate per second at 200, 300 and 400 °C": {"ωB97M-V": [-14.8, -9.8, -6.3], "PBE0-D3(BJ)": [-13.4, -8.7, -5.3], "r²SCAN-D4": [-12.9, -8.3, -4.9], "ωB97M(2)": [-15.8, -10.6, -7.0], "CCSD(T)": [-15.0, -10.0, -6.5]}}}}, "simulated_growth": {"about": "Simulated every 25 °C. Growth is the metal's atoms a nm² in the last cycle, and counts from 0.15. It's unlimited, as in chemical vapour deposition, if it's over 30 or if a dose of the precursor by itself still deposits over a quarter as much after 200 to 1,900 s of it, on the shared steps, which lack any traps or routes that this cycle's add. That deposit may then still be changing, by tenfold or more. What one reactant deposits otherwise is named at about that share, and etching is a net loss of the metal. Such rates assume an endless supply of gas. Self-limited growth needn't be saturated, since the cycle may clear the residues that stop a reactant by itself. A window is where growth is self-limited, the metal's share of the deposit is within 9 at.% of the film's, the precursor doesn't go on depositing with its residues, and no foreign solid is named. One is named only if it's favoured at the end of every dose (in unlimited growth, of the precursor's), among the elements and the incomplete set of compounds, nearly all binary, that were calculated. The face also has to hold over one atom a nm² of each of its foreign elements, even if only in whole ligands, so a solid may be favoured within a window too. Of several, the one that gains most for each of its atoms is named, though another may be more stable. All four functionals put every checked deposition from a halide, a carbonyl or RuO4 too far uphill, by about half of its enthalpy's mean size, so a lack of growth, or etching, may be false even where they agree.", "doubt": "TiCl3 leaves as fast as its vapour pressure in the model allows at 225 °C in optB88-vdW. That rate is an upper bound, and the pressure can be several powers of ten off, so any etching, onset or end of growth there is unsure. Up to 400 °C the film is etched as TiCl3 in only some functionals (350 to 400 °C in RPBE), so that may be their error.", "rev-vdW-DF2": {"outcomes": {"50 °C": "no growth of Ti5Si3, with solid TiCl3 favoured", "75 to 125 °C": "no growth of Ti5Si3, with solid TiH2 favoured", "150 to 225 °C": "no growth of Ti5Si3", "250 °C": "no growth of Ti5Si3, with solid Si3N4 favoured", "275 to 450 °C": "no growth of Ti5Si3, with solid SiC favoured", "475 to 650 °C": "no growth of Ti5Si3, with solid C favoured"}, "°C": [100, 150, 200, 250, 300, 350, 400], "Ti in a cycle": [0, 0, 0, 0, 0, 0, 0], "Si in a cycle": [0, 0.011, 0, 0, 0, 0, 0], "Ti from the precursor alone": [0, 0, 0, -0.013, -0.02, "etches all within reach", "etches all within reach"], "still_changing_in_the_last_cycle": "200 and 625 to 650 °C", "at_400_°C_where_the_cycles_give_no_growth": {"left_on_each_nm2": {"Si*": 17, "CH3NCH*": 3.8, "H*": 2.1, "C*": 1.1}, "most_limiting_step": "CH3NCH2* → CH3NCH2(g), in the dose and purge of SiH3N(CH3)2. Its barrier on the bare face is 2.88 eV. Made ten times faster both ways, it raises the growth a few cycles later from 0.0002 to 0.0018, the most of 42 tried that pile up no residue. Over the last 20 of 200 more cycles the mean growth is 0.00045 with that haste, and 0.00016 without."}}, "r²SCAN+rVV10": {"outcomes": {"50 to 100 °C": "no growth of Ti5Si3, with solid TiCl3 favoured", "125 to 175 °C": "no growth of Ti5Si3, with solid TiH2 favoured", "200 to 275 °C": "no growth of Ti5Si3", "300 to 475 °C": "no growth of Ti5Si3, with solid SiC favoured", "500 °C": "no growth of Ti5Si3, with solid C favoured", "525 °C": "no growth of Ti5Si3, with solid C favoured; a dose converts or removes nearly all of the main solid within reach, so the amounts may depend on that assumed depth", "550 °C": "etching, with solid C favoured; a dose converts or removes nearly all of the main solid within reach, so the amounts may depend on that assumed depth", "600 to 650 °C": "etching, with solid C favoured; a dose converts or removes nearly all of the main solid within reach, so the amounts may depend on that assumed depth"}, "°C": [100, 150, 200, 250, 300, 350, 400], "Ti in a cycle": [0, 0, 0, 0, 0, 0, 0], "Si in a cycle": [0, 0, 0.0059, 0, 0, 0, 0], "Ti from the precursor alone": [0, 0, 0, -0.02, -0.042, "etches all within reach", "etches all within reach"], "still_changing_in_the_last_cycle": "525 to 600 °C", "at_400_°C_where_the_cycles_give_no_growth": {"left_on_each_nm2": {"Si*": 17, "CH3NCH*": 4.7, "H*": 2.1, "C*": 0.22}, "most_limiting_step": "SiCl2* → SiCl2(g), in the dose and purge of TiCl4. Its barrier on the bare face is 3.90 eV. Made ten times faster both ways, it raises the growth a few cycles later from 1.8e-07 to 7e-07, the most of 56 tried that pile up no residue. Over the last 20 of 200 more cycles the mean growth is 3.7e-07 with that haste, and 9.2e-08 without."}}, "optB88-vdW": {"outcomes": {"50 °C": "no growth of Ti5Si3, with solid TiCl3 favoured", "75 to 125 °C": "no growth of Ti5Si3, with solid TiH2 favoured", "150 to 225 °C": "no growth of Ti5Si3", "250 to 450 °C": "no growth of Ti5Si3, with solid SiC favoured", "475 to 500 °C": "no growth of Ti5Si3, with solid C favoured", "525 °C": "no growth of Ti5Si3, with solid C favoured; a dose converts or removes nearly all of the main solid within reach, so the amounts may depend on that assumed depth", "550 to 600 °C": "etching, with solid C favoured; a dose converts or removes nearly all of the main solid within reach, so the amounts may depend on that assumed depth", "625 to 650 °C": "no growth of Ti5Si3, with solid C favoured; a dose converts or removes nearly all of the main solid within reach, so the amounts may depend on that assumed depth"}, "°C": [100, 150, 200, 250, 300, 350, 400], "Ti in a cycle": [0, 0, 0, 0, 0, 0, 0], "Si in a cycle": [0, 0, 0.043, 0, 0, 0, 0], "Ti from the precursor alone": [0, 0, 0, -0.046, -0.039, "etches all within reach", "etches all within reach"], "still_changing_in_the_last_cycle": "175 to 200 and 525 to 625 °C", "at_400_°C_where_the_cycles_give_no_growth": {"left_on_each_nm2": {"Si*": 17, "C*": 2.8, "H*": 2.1, "CH3NCH*": 1.2}, "most_limiting_step": "TiCl2* → TiCl* + Cl*, in the dose and purge of TiCl4. Its barrier on the bare face is 0.33 eV. Made ten times faster both ways, it raises the growth a few cycles later from 0.00013 to 0.00076, the most of 42 tried that pile up no residue. Over the last 20 of 200 more cycles the mean growth is 0.00032 with that haste, and 5e-05 without."}}, "RPBE": {"outcomes": {"50 to 325 °C": "no growth of Ti5Si3", "350 to 375 °C": "etching", "400 to 500 °C": "etching; a dose converts or removes nearly all of the main solid within reach, so the amounts may depend on that assumed depth", "525 °C": "no growth of Ti5Si3", "550 to 650 °C": "no growth of Ti5Si3, with solid SiC favoured"}, "°C": [100, 150, 200, 250, 300, 350, 400], "Ti in a cycle": [0, 0, -0.026, 0, 0, -0.48, -4.1], "Si in a cycle": [0, 0, -0.016, 0, 0, -0.29, -2.5], "Ti from the precursor alone": [0, 0, -0.03, "etches all within reach", "etches all within reach", "etches all within reach", "etches all within reach"], "still_changing_in_the_last_cycle": "150, 400 and 525 °C", "at_325_°C_where_the_cycles_give_no_growth": {"left_on_each_nm2": {"Si*": 13, "H*": 2.1, "C*": 2.1, "N*": 0.43}}}, "rev-vdW-DF2, if every adsorbate crowds every other": {"50 °C": "no growth of Ti5Si3", "75 °C": "no growth of Ti5Si3, with solid TiH2 favoured", "100 °C": "no growth of Ti5Si3", "125 to 150 °C": "no growth of Ti5Si3, with solid TiH2 favoured", "175 to 225 °C": "no growth of Ti5Si3, with solid TiN favoured", "250 to 325 °C": "no growth of Ti5Si3", "350 to 450 °C": "no growth of Ti5Si3, with solid SiC favoured", "475 °C": "no growth of Ti5Si3, with solid TiC favoured", "500 to 525 °C": "etching", "550 to 650 °C": "etching; a dose converts or removes nearly all of the main solid within reach, so the amounts may depend on that assumed depth"}, "rev-vdW-DF2, if a metal atom can join or leave the film with one halogen, as at a kink": {"50 °C": "no growth of Ti5Si3, with solid TiCl3 favoured", "75 to 125 °C": "no growth of Ti5Si3, with solid TiH2 favoured", "150 to 225 °C": "no growth of Ti5Si3", "250 °C": "no growth of Ti5Si3, with solid Si3N4 favoured", "275 to 450 °C": "no growth of Ti5Si3, with solid SiC favoured", "475 to 650 °C": "no growth of Ti5Si3, with solid C favoured"}}, "one_simulated_cycle": {"about": "Cycle 100 of rev-vdW-DF2's simulation at 400 °C, on each nm². Only the largest amounts are given.", "doses": [{"dose": "TiCl4", "gases_given_off_less_taken_up": {"TiCl4(g)": -2.3, "TiCl3(g)": 2.3, "SiCl2(g)": 0.9, "H2(g)": 0.0051}, "left_after_its_purge": {"Si*": 16, "CH3NCH*": 3.8, "H*": 2.1, "C*": 1.1, "SiCl2*": 0.23}, "change_in_solids": {"TiSi2(s)": -0.026}}, {"dose": "SiH3N(CH3)2", "gases_given_off_less_taken_up": {"H2(g)": 2.1, "SiH3N(CH3)2(g)": -1.3, "CH3NCH2(g)": 1.3, "SiH3Cl(g)": 0.15, "SiH2Cl2(g)": 0.095, "SiCl2(g)": 0.064, "SiH4(g)": 0.044}, "left_after_its_purge": {"Si*": 17, "CH3NCH*": 3.8, "H*": 2.1, "C*": 1.1}, "change_in_solids": {"TiSi2(s)": 0.026}}]}, "simulated_window_up_to_400_°C": {"rev-vdW-DF2": "none", "r²SCAN+rVV10": "none", "optB88-vdW": "none", "RPBE": "none", "agreement": "No functional has one.", "rev-vdW-DF2, if every adsorbate crowds every other": "none", "rev-vdW-DF2, if a metal atom can join or leave the film with one halogen, as at a kink": "none"}}